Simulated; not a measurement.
{"formula": "Cu3NbS4", "space_group": "P-43m", "property": "point defect", "of": {"defect": "interstitial Nb"}, "method": {"name": "HSE06 supercell at one k-point, with the atoms held where r²SCAN left them after a search in PBEsol, and corrected for its size", "program": "VASP 6.6.1, with our DFT code for the band gap and the permittivities, and pydefect 0.10.1 for the correction", "known_error": "This sort of defect wasn't checked systematically, but donors' levels deeper than 0.1 eV were 0.3 eV from measured ones on average, and anion vacancies' 0.5 eV."}, "notes": ["VASP then ran HSE06 on six of the defect's structures and on the perfect cell, with the atoms held. Those are the states that were stable in r²SCAN or might become so, and the hybrid hasn't tested any other charge. The valence-band top is the perfect cell's highest level, moved by r²SCAN's step from its k-point to the true top, and the gap of 2.6 eV is HSE06's by our DFT code.", "Where Nb has a partly filled d or f shell, its levels are less sure, since its structures and spins are r²SCAN's, and a hybrid too can misplace such a shell.", "Each charge's spin was chosen in PBEsol, at a k-point that splits degenerate levels, so a higher one may be the true one. Only its likeliest places were calculated, so a lower one may have been missed. Only the nearest neighbours are listed, so longer bonds may be left out.", "The remaining notes are on the crystal's structure and ground state.", "r²SCAN puts Cu's and Ag's filled d levels too high, so such a compound's gap is typically 0.6 to 1.1 eV too narrow, and can close."], "caution": "Some of these results are doubtful; see the notes after them.", "structure": {"cell": {"a": 5.485}, "sites": [["Cu", "3c", 0, 0.5, 0.5], ["Nb", "1b", 0.5, 0.5, 0.5], ["S", "4e", 0.2568, 0.2568, 0.2568]], "relaxed_in": "r²SCAN", "starting_structure": "a measured one from the Crystallography Open Database"}, "values": {"host_band_gap_eV": 2.63, "stable_charges": [2, 1, 0, -1], "transition_levels": [{"charges": "+2/+1", "above_valence_band_eV": 0.73, "below_conduction_band_eV": 1.9}, {"charges": "+1/0", "above_valence_band_eV": 1.97, "below_conduction_band_eV": 0.65}, {"charges": "0/-1", "above_valence_band_eV": 2.44, "below_conduction_band_eV": 0.19}]}, "ground_state": {"method": "r²SCAN", "program": "our DFT code", "energy_above_hull_meV_per_atom": 0, "magnetic_order": "none"}, "notes_on_the_results": {"notes": ["Charges from +5 to −3 were calculated, in a supercell of 48 atoms whose images lie 9.5 Å apart. There, at one mean-value k-point, away from Γ, VASP relaxed 34 defect structures with PBEsol, and then, with r²SCAN, the best at each charge that the defect held. A relaxation stops, often at its first step in the second functional, once it is predicted to gain under 4 meV more in the first or 8 meV in the second, and that gain is counted. One that runs out of steps may have up to 50 meV left. The size correction (after Kumagai and Oba) uses a static permittivity of 6.4.", "As the Fermi level rises through the gap, the defect's charge goes from +2 to +1, then 0, then −1. (+2/+1) lies 0.73 eV above the valence-band top and 1.90 eV below the conduction-band bottom. (+1/0) lies 1.97 eV above the valence-band top and 0.65 eV below the conduction-band bottom. (0/−1) lies 2.44 eV above the valence-band top and 0.19 eV below the conduction-band bottom.", "Counting from the valence-band top, the study from r²SCAN's energies, in the same gap, has (+3/+2) at 0.06 eV; (+2/+1) at 0.88 eV; (+1/0) at 1.84 eV; (0/−1) at 2.39 eV.", "At a charge of +2, with one unpaired electron and 78% of the atoms' spin on one Nb, it has 5 S at 2.47 to 2.65 Å, 3 Cu at 2.76 to 2.86 Å and 1 Nb at 2.86 Å. At a charge of +1, with two unpaired electrons and 72% of the atoms' spin on one Nb, it has 6 S at 2.60 to 2.85 Å, 3 Cu at 2.75 to 2.86 Å and 1 Nb at 2.75 Å. At a charge of 0, with one unpaired electron and 76% of the atoms' spin on one Nb, it has 5 S at 2.47 to 2.65 Å, 3 Cu at 2.66 to 2.91 Å and 1 Nb at 2.89 Å. At a charge of −1, with two unpaired electrons and 66% of the atoms' spin on one Nb, it has 5 S at 2.45 to 2.67 Å, 3 Cu at 2.66 to 2.94 Å and 1 Nb at 2.98 Å.", "HSE06 often makes so wide a gap too narrow, by a few tenths of an eV or, in the widest, by over 2 eV, so levels may lie further from one edge or both than is given, and one just inside the true gap may be missed."]}, "run_times": {"this_property": ["Our DFT code, r²SCAN single point (8 atoms, 54 k-points): 7 s on 4 vCPUs (AMD EPYC).", "Our DFT code, HSE06 single point with band energies (8 atoms, 54 k-points, bands at 5 k-points): 41 s on 16 vCPUs (AMD EPYC).", "Our DFT code, r²SCAN single point with band energies (8 atoms, 108 k-points, bands at 4 k-points): 8 s on 4 vCPUs (AMD EPYC).", "Our DFT code, r²SCAN DFPT Γ-point phonons, permittivity and Born charges with their ground state (8 atoms, 5×5×5 k-mesh, further k-points of its own for the field's response): 19 s on 16 vCPUs (AMD EPYC).", "pydefect, finite-size charge corrections, 43 runs: 2 to 5 s each on 4 vCPUs, summing to 1.9 min.", "Its runs, timed or not, include those on the perfect crystal, and the semilocal search for the defect's structures."]}}